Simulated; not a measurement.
{"formula": "AmVO4", "space_group": "Fddd", "property": "relaxed structure and formation energy", "method": {"name": "r²SCAN", "program": "dft", "known_error": "On compounds of Pa to Cm in our tests, with or without rVV10, it missed over 50 measured formation enthalpies by 0.07 to 0.08 eV per atom and 147 volumes by 2.2% on average."}, "notes": ["DFT took every step of the relaxation. No distortion of lower symmetry was looked for, except any that an order of spins or orbitals brings, so the crystal may be unstable against one.", "The values with spin–orbit coupling rest on a further run, with no atom moved and the spins started along c. All the others leave it out. With Pa to Cm we haven't tested the coupling's effect on the formation energy against measurement, and it can differ much between functionals and between programs.", "The hull is built from a list of measured and predicted phases of these elements, in the same method. Most of those were relaxed by a learned potential and then loosely by DFT, which in a few left the potential's cell as it was.", "In our tests the cohesive energies of 22 transition metals missed by 0.4 eV per atom on average, and a compound carries its elements' errors in proportion.", "In our tests the cohesive energies of Th to Cm missed by up to 1 eV per atom.", "The density takes Am's mass number as 243.", "The formation energy is relative to distorted double hcp Am (antiferromagnetic in r²SCAN, unlike the real metal), bcc V and O₂ molecules.", "Nearly all the compounds of Am from which the hull is built are copies of like elements' compounds, so a missing competing phase is likelier than usual.", "A partly filled 5f shell has several states in r²SCAN, and a calculation can end in one that is up to 0.1 eV per atom above the lowest, with another gap and another ranking of the magnetic orders. In our tests against measurement, r²SCAN bound trivalent americium too weakly, by about 0.8 eV for each Am atom, and tetravalent by 0.4. So it can make americium divalent where it really isn't.", "The moments on americium are the spins alone, without the orbital moment. In trivalent americium, the usual kind, the orbital moment cancels the spin, so americium may really have no moment.", "Americium has no stable isotope, so this crystal is radioactive.", "With spin–orbit coupling a gap in r²SCAN is usually too narrow, so it needn't be nearer the real one than the gap without.", "r²SCAN can choose the wrong magnetic order, or give one to a crystal that really has none."], "structure": {"origin_choice": 2, "cell": {"a": 6.418, "b": 10.212, "c": 10.437}, "sites": [["Am", "8a", 0.125, 0.125, 0.125], ["V", "8b", 0.125, 0.125, 0.625], ["O", "32h", 0.0446, 0.2825, 0.9637]], "relaxed_in": "r²SCAN", "before_relaxation": {"source": "a guess, made by putting other elements into another crystal's structure, with its cell estimated from like compounds, by learned potentials and a fit to DFT's volumes", "space_group": "Fddd", "origin_choice": 2, "cell": {"a": 6.488, "b": 10.326, "c": 10.528}, "sites": [["Am", "8a", 0.125, 0.125, 0.125], ["V", "8b", 0.125, 0.125, 0.625], ["O", "32h", 0.0458, 0.2838, 0.9647]]}}, "values": {"formation_energy_eV_per_atom": -3.011, "energy_above_hull_meV_per_atom": 0, "cohesive_energy_eV_per_atom": 6.07, "band_gap_eV": 0.63, "gap_is_direct": false, "least_direct_gap_eV": 0.7, "density_g_per_cm3": 6.95, "volume_Å3_per_atom": 14.25, "magnetic_order": "antiferromagnetic", "kind_of_order_is_decided_in_this_method": true, "net_moment_μB_per_formula_unit": 0.0, "formation_energy_with_spin_orbit_eV_per_atom": -3.039, "band_gap_with_spin_orbit_eV": 0.5, "dimensions_of_bonding": 3, "is_polar": false, "nearest_neighbours_Å": {"V–O": 1.71, "Am–O": 2.38}, "neighbours": {"Am": "8 O (4 at 2.38 and 4 at 2.50 Å)", "V": "4 O at 1.71 Å [VO₄ tetrahedron, angles 101 to 115°]", "O": "1 V at 1.71 Å and 2 Am at 2.38 and 2.50 Å"}, "shortest_distances_of_other_pairs_Å": {"Am–V": 3.21, "Am–Am": 3.99, "V–V": 3.99}, "lowest_mixture_of_other_formulas": [{"formula": "AmV2O6", "space_group": "C2/m", "share_of_atoms": 0.75, "formation_energy_eV_per_atom": -2.836, "structure_is_by_analogy": true}, {"formula": "AmO2", "space_group": "Fm-3m", "share_of_atoms": 0.25, "formation_energy_eV_per_atom": -3.092}], "energy_above_that_mixture_meV_per_atom": -111}, "notes_on_the_results": {"notes": ["Through its 8 O, Am shares edges with 4 Am and 2 V, and corners with 4 V. Through its 4 O, V shares edges with 2 Am, and corners with 4 Am.", "Another structure of this formula, one built by analogy with a form of NdTaO₄, in space group I4_1/a, lies 6 meV per atom above the crystal.", "The relaxed crystal is itself among the listed phases, one built by analogy with a form of TbVO₄.", "The band gap is indirect, from the zone-boundary point k = (0, 0, 1) to a point near k = (0.34, 0, 0.01). The least direct gap lies at the zone-boundary point k = (0, 0, 1). r²SCAN puts the filled 5f levels of americium too high and the empty ones too low, so the real gap may be much wider than r²SCAN's, as it was by 1.5 to 2 eV in our tests of three dioxides. Here k is in the reciprocal axes of the conventional cell.", "Spin–orbit coupling changes the gap by at most a third, and on average narrows the direct gaps by under a third of the least one, so the bands are taken not to be inverted by it."]}, "run_times": {"relaxation_and_ground_state": ["r²SCAN single point, 5 runs (12 atoms, spin-polarised): from 17 s (128 k-points, light settings) to 41 s (45 k-points) on 4 vCPUs, summing to 2.3 min.", "r²SCAN single point, 5 runs (24 atoms, spin-polarised, light settings): from 37 s (48 k-points) to 1.9 min (64 k-points) on 16 vCPUs (Intel Xeon), summing to 5.1 min.", "r²SCAN relaxation, 3 runs (12 atoms, spin-polarised): from 53 s (6×6×6 k-mesh, 2 steps) to 3.1 min (6×6×6 k-mesh, 7 steps) on 16 vCPUs (Intel Xeon), summing to 6.0 min.", "r²SCAN single point with band energies, 2 runs (12 atoms, 6×6×6 k-mesh, spin-polarised): 25 s (bands at 30 k-points) and 53 s (bands at 150 k-points) on 16 vCPUs (Intel Xeon).", "r²SCAN single point with band energies (12 atoms, 4×4×4 k-mesh, bands at 12 k-points, spin-polarised): 77 s on 4 vCPUs (Intel Xeon).", "r²SCAN+SOC single point with band energies, 2 runs (12 atoms, 4×4×4 k-mesh): 40 s (bands at 12 k-points) and 5.7 min (with a search for the band edges over many further k-points) on 16 vCPUs.", "Together these used 5.3 vCPU-hours."]}}